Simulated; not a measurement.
{"formula": "MnVSbO6", "space_group": "Pbcn", "property": "infrared spectrum", "method": {"name": "r²SCAN+U (U = 1.7 eV on Mn and 1 eV on V), from the harmonic vibrations at Γ and the Born charges, with those charges from Berry phases, and with the electronic permittivity in HSE06", "program": "dft", "known_error": "In our tests of r²SCAN on 200 measured infrared and Raman lines of 41 crystals, half of the frequencies were within 1.6% and nine in ten within 7%, soft ones worst, but no intensity was compared with a measurement; none of those tests was on a magnet."}, "notes": ["In our tests HSE06's electronic permittivity was 5% below the measured one in MnO, and 7 to 25% below PBEsol+U's in four oxides.", "By symmetry, the optical modes are 12Ag + 15B1g + 12B2g + 15B3g, seen in Raman spectra alone; 14B1u + 11B2u + 14B3u, seen in infrared spectra alone; and 12Au, seen in neither.", "Only a few kinds of bond are examined in naming a mode's motion, so it may also stretch others.", "The lines are at their harmonic, transverse frequencies. Stability away from Γ wasn't calculated. Intensities are areas, averaged over directions and for a mole of the formula as it's written. A relative one has the largest as 100, and is null where symmetry forbids the line. Brackets give the direction of the field that is absorbed. Only the main shares of the kinetic energy are given.", "The values leave out spin–orbit coupling.", "The remaining notes are on the crystal's structure and ground state.", "In our tests on oxides of divalent Mn or Ni, the gap in r²SCAN with a U was mostly too narrow, by up to 1.8 eV.", "r²SCAN+U can choose the wrong magnetic order, or give one to a crystal that really has none."], "caution": "The crystal's structure or ground state is in some doubt; see the notes after the results.", "values": {"infrared_active_lines": 39, "strongest_line_cm-1": 771, "its_intensity_km_per_mol": 1049, "total_intensity_km_per_mol": 8481, "highest_polar_longitudinal_frequency_cm-1": 877, "lines": [{"frequency_cm-1": 52, "symmetry": "B3g", "relative_intensity": null, "raman_active": true, "kinetic_energy": "Sb 61%, O 26%"}, {"frequency_cm-1": 64, "symmetry": "B1g", "relative_intensity": null, "raman_active": true, "kinetic_energy": "Sb 56%, O 28%"}, {"frequency_cm-1": 76, "symmetry": "B1u (∥ c)", "relative_intensity": 0, "raman_active": false, "kinetic_energy": "Mn 35%, V 34%, O 29%", "motion": "shifts VO₄ groups"}, {"frequency_cm-1": 77, "symmetry": "B3u (∥ a)", "relative_intensity": 1, "raman_active": false, "kinetic_energy": "Mn 48%, O 23%, V 18%"}, {"frequency_cm-1": 101, "symmetry": "B2g", "relative_intensity": null, "raman_active": true, "kinetic_energy": "Sb 58%, O 28%"}, {"frequency_cm-1": 130, "symmetry": "B3u (∥ a)", "relative_intensity": 0, "raman_active": false, "kinetic_energy": "Sb 32%, O 29%, Mn 23%"}, {"frequency_cm-1": 133, "symmetry": "Au", "relative_intensity": null, "raman_active": false, "kinetic_energy": "Mn 41%, O 26%, V 19%"}, {"frequency_cm-1": 134, "symmetry": "B1g", "relative_intensity": null, "raman_active": true, "kinetic_energy": "Mn 47%, V 27%, O 25%"}, {"frequency_cm-1": 136, "symmetry": "B1u (∥ c)", "relative_intensity": 2, "raman_active": false, "kinetic_energy": "Mn 48%, O 28%, Sb 22%"}, {"frequency_cm-1": 138, "symmetry": "B3g", "relative_intensity": null, "raman_active": true, "kinetic_energy": "Mn 40%, O 25%, V 24%"}, {"frequency_cm-1": 165, "symmetry": "B3g", "relative_intensity": null, "raman_active": true, "kinetic_energy": "Mn 63%, O 17%"}, {"frequency_cm-1": 166, "symmetry": "Ag", "relative_intensity": null, "raman_active": true, "kinetic_energy": "Mn 62%, O 17%"}, {"frequency_cm-1": 171, "symmetry": "B1g", "relative_intensity": null, "raman_active": true, "kinetic_energy": "Mn 53%, O 31%"}, {"frequency_cm-1": 179, "symmetry": "B2g", "relative_intensity": null, "raman_active": true, "kinetic_energy": "Mn 75%, V 16%"}, {"frequency_cm-1": 188, "symmetry": "B3g", "relative_intensity": null, "raman_active": true, "kinetic_energy": "O 40%, V 28%, Mn 23%", "motion": "shifts VO₄ groups"}, {"frequency_cm-1": 190, "symmetry": "B3u (∥ a)", "relative_intensity": 34, "raman_active": false, "kinetic_energy": "O 44%, Mn 42%"}, {"frequency_cm-1": 191, "symmetry": "B1g", "relative_intensity": null, "raman_active": true, "kinetic_energy": "Mn 63%, O 22%"}, {"frequency_cm-1": 193, "symmetry": "B2u (∥ b)", "relative_intensity": 14, "raman_active": false, "kinetic_energy": "Mn 77%"}, {"frequency_cm-1": 193, "symmetry": "B1u (∥ c)", "relative_intensity": 0, "raman_active": false, "kinetic_energy": "Mn 50%, O 40%"}, {"frequency_cm-1": 195, "symmetry": "Ag", "relative_intensity": null, "raman_active": true, "kinetic_energy": "Sb 47%, O 28%, V 25%"}, {"frequency_cm-1": 207, "symmetry": "B3u (∥ a)", "relative_intensity": 8, "raman_active": false, "kinetic_energy": "O 47%, Mn 31%"}, {"frequency_cm-1": 212, "symmetry": "Au", "relative_intensity": null, "raman_active": false, "kinetic_energy": "O 48%, Sb 27%, V 20%"}, {"frequency_cm-1": 219, "symmetry": "B1u (∥ c)", "relative_intensity": 0, "raman_active": false, "kinetic_energy": "O 55%, Sb 36%"}, {"frequency_cm-1": 224, "symmetry": "B3u (∥ a)", "relative_intensity": 6, "raman_active": false, "kinetic_energy": "O 66%, Sb 26%"}, {"frequency_cm-1": 225, "symmetry": "B3g", "relative_intensity": null, "raman_active": true, "kinetic_energy": "O 78%, Sb 16%"}, {"frequency_cm-1": 226, "symmetry": "B1g", "relative_intensity": null, "raman_active": true, "kinetic_energy": "Sb 57%, O 32%"}, {"frequency_cm-1": 226, "symmetry": "Au", "relative_intensity": null, "raman_active": false, "kinetic_energy": "Sb 48%, Mn 39%"}, {"frequency_cm-1": 228, "symmetry": "B3g", "relative_intensity": null, "raman_active": true, "kinetic_energy": "Mn 38%, Sb 29%, O 26%"}, {"frequency_cm-1": 235, "symmetry": "B2u (∥ b)", "relative_intensity": 6, "raman_active": false, "kinetic_energy": "V 34%, O 34%, Sb 29%"}, {"frequency_cm-1": 236, "symmetry": "Ag", "relative_intensity": null, "raman_active": true, "kinetic_energy": "Mn 36%, O 32%, Sb 25%"}, {"frequency_cm-1": 244, "symmetry": "B1u (∥ c)", "relative_intensity": 17, "raman_active": false, "kinetic_energy": "O 39%, Sb 36%, V 17%"}, {"frequency_cm-1": 259, "symmetry": "B2g", "relative_intensity": null, "raman_active": true, "kinetic_energy": "V 31%, O 30%, Sb 20%"}, {"frequency_cm-1": 262, "symmetry": "B1g", "relative_intensity": null, "raman_active": true, "kinetic_energy": "O 69%, Sb 22%"}, {"frequency_cm-1": 274, "symmetry": "B1u (∥ c)", "relative_intensity": 1, "raman_active": false, "kinetic_energy": "O 54%, Mn 18%"}, {"frequency_cm-1": 275, "symmetry": "B3u (∥ a)", "relative_intensity": 0, "raman_active": false, "kinetic_energy": "O 57%, Mn 22%"}, {"frequency_cm-1": 278, "symmetry": "B3g", "relative_intensity": null, "raman_active": true, "kinetic_energy": "O 71%, V 22%"}, {"frequency_cm-1": 278, "symmetry": "Ag", "relative_intensity": null, "raman_active": true, "kinetic_energy": "O 74%, V 17%"}, {"frequency_cm-1": 282, "symmetry": "B1g", "relative_intensity": null, "raman_active": true, "kinetic_energy": "O 75%"}, {"frequency_cm-1": 282, "symmetry": "Au", "relative_intensity": null, "raman_active": false, "kinetic_energy": "O 67%, V 18%"}, {"frequency_cm-1": 289, "symmetry": "B3u (∥ a)", "relative_intensity": 8, "raman_active": false, "kinetic_energy": "O 66%, V 19%"}, {"frequency_cm-1": 290, "symmetry": "B1u (∥ c)", "relative_intensity": 43, "raman_active": false, "kinetic_energy": "O 84%"}, {"frequency_cm-1": 301, "symmetry": "B3g", "relative_intensity": null, "raman_active": true, "kinetic_energy": "O 72%"}, {"frequency_cm-1": 305, "symmetry": "B1g", "relative_intensity": null, "raman_active": true, "kinetic_energy": "O 51%, V 22%, Mn 17%"}, {"frequency_cm-1": 307, "symmetry": "B2g", "relative_intensity": null, "raman_active": true, "kinetic_energy": "O 100%", "motion": "turns VO₄ groups"}, {"frequency_cm-1": 307, "symmetry": "Ag", "relative_intensity": null, "raman_active": true, "kinetic_energy": "O 99%", "motion": "turns VO₄ groups"}, {"frequency_cm-1": 328, "symmetry": "Au", "relative_intensity": null, "raman_active": false, "kinetic_energy": "O 99%", "motion": "turns VO₄ groups"}, {"frequency_cm-1": 328, "symmetry": "B2u (∥ b)", "relative_intensity": 2, "raman_active": false, "kinetic_energy": "O 100%", "motion": "turns VO₄ groups"}, {"frequency_cm-1": 340, "symmetry": "B3u (∥ a)", "relative_intensity": 0, "raman_active": false, "kinetic_energy": "O 76%", "motion": "bends VO₄ groups"}, {"frequency_cm-1": 347, "symmetry": "B3g", "relative_intensity": null, "raman_active": true, "kinetic_energy": "O 64%, Sb 33%"}, {"frequency_cm-1": 347, "symmetry": "B1u (∥ c)", "relative_intensity": 4, "raman_active": false, "kinetic_energy": "V 43%, O 42%"}, {"frequency_cm-1": 347, "symmetry": "B1g", "relative_intensity": null, "raman_active": true, "kinetic_energy": "O 85%"}, {"frequency_cm-1": 358, "symmetry": "B1u (∥ c)", "relative_intensity": 30, "raman_active": false, "kinetic_energy": "O 85%", "motion": "bends VO₄ groups"}, {"frequency_cm-1": 373, "symmetry": "B3u (∥ a)", "relative_intensity": 7, "raman_active": false, "kinetic_energy": "O 42%, V 28%, Sb 26%"}, {"frequency_cm-1": 374, "symmetry": "B2u (∥ b)", "relative_intensity": 8, "raman_active": false, "kinetic_energy": "O 97%"}, {"frequency_cm-1": 375, "symmetry": "B2g", "relative_intensity": null, "raman_active": true, "kinetic_energy": "O 98%"}, {"frequency_cm-1": 379, "symmetry": "B1g", "relative_intensity": null, "raman_active": true, "kinetic_energy": "O 65%, V 26%"}, {"frequency_cm-1": 381, "symmetry": "Ag", "relative_intensity": null, "raman_active": true, "kinetic_energy": "O 97%", "motion": "bends VO₄ groups"}, {"frequency_cm-1": 382, "symmetry": "B2u (∥ b)", "relative_intensity": 28, "raman_active": false, "kinetic_energy": "O 74%, V 24%", "motion": "bends VO₄ groups"}, {"frequency_cm-1": 389, "symmetry": "B2g", "relative_intensity": null, "raman_active": true, "kinetic_energy": "O 97%", "motion": "bends VO₄ groups"}, {"frequency_cm-1": 395, "symmetry": "B3g", "relative_intensity": null, "raman_active": true, "kinetic_energy": "O 59%, V 26%"}, {"frequency_cm-1": 410, "symmetry": "Au", "relative_intensity": null, "raman_active": false, "kinetic_energy": "O 86%", "motion": "bends VO₄ groups"}, {"frequency_cm-1": 421, "symmetry": "Au", "relative_intensity": null, "raman_active": false, "kinetic_energy": "O 98%", "motion": "bends VO₄ groups"}, {"frequency_cm-1": 428, "symmetry": "B2u (∥ b)", "relative_intensity": 0, "raman_active": false, "kinetic_energy": "O 99%", "motion": "bends VO₄ groups"}, {"frequency_cm-1": 429, "symmetry": "B2g", "relative_intensity": null, "raman_active": true, "kinetic_energy": "O 87%", "motion": "bends VO₄ groups"}, {"frequency_cm-1": 429, "symmetry": "Ag", "relative_intensity": null, "raman_active": true, "kinetic_energy": "O 87%", "motion": "bends VO₄ groups"}, {"frequency_cm-1": 444, "symmetry": "B1g", "relative_intensity": null, "raman_active": true, "kinetic_energy": "O 85%"}, {"frequency_cm-1": 449, "symmetry": "B1u (∥ c)", "relative_intensity": 28, "raman_active": false, "kinetic_energy": "O 84%"}, {"frequency_cm-1": 467, "symmetry": "Ag", "relative_intensity": null, "raman_active": true, "kinetic_energy": "O 98%"}, {"frequency_cm-1": 468, "symmetry": "Au", "relative_intensity": null, "raman_active": false, "kinetic_energy": "O 99%"}, {"frequency_cm-1": 481, "symmetry": "B3g", "relative_intensity": null, "raman_active": true, "kinetic_energy": "O 87%"}, {"frequency_cm-1": 481, "symmetry": "B3u (∥ a)", "relative_intensity": 30, "raman_active": false, "kinetic_energy": "O 88%"}, {"frequency_cm-1": 531, "symmetry": "B2u (∥ b)", "relative_intensity": 51, "raman_active": false, "kinetic_energy": "O 85%"}, {"frequency_cm-1": 534, "symmetry": "B3u (∥ a)", "relative_intensity": 30, "raman_active": false, "kinetic_energy": "O 80%, V 19%", "motion": "stretches V–O antisymmetrically"}, {"frequency_cm-1": 535, "symmetry": "B3g", "relative_intensity": null, "raman_active": true, "kinetic_energy": "O 81%, V 17%", "motion": "stretches V–O antisymmetrically"}, {"frequency_cm-1": 539, "symmetry": "B1u (∥ c)", "relative_intensity": 66, "raman_active": false, "kinetic_energy": "O 92%", "motion": "stretches V–O antisymmetrically"}, {"frequency_cm-1": 541, "symmetry": "B1g", "relative_intensity": null, "raman_active": true, "kinetic_energy": "O 89%", "motion": "stretches V–O antisymmetrically"}, {"frequency_cm-1": 545, "symmetry": "B1u (∥ c)", "relative_intensity": 61, "raman_active": false, "kinetic_energy": "O 78%, V 18%", "motion": "stretches Sb–O"}, {"frequency_cm-1": 548, "symmetry": "B1g", "relative_intensity": null, "raman_active": true, "kinetic_energy": "O 79%, V 16%", "motion": "stretches Sb–O"}, {"frequency_cm-1": 552, "symmetry": "Ag", "relative_intensity": null, "raman_active": true, "kinetic_energy": "O 97%"}, {"frequency_cm-1": 558, "symmetry": "B2g", "relative_intensity": null, "raman_active": true, "kinetic_energy": "O 87%"}, {"frequency_cm-1": 558, "symmetry": "Au", "relative_intensity": null, "raman_active": false, "kinetic_energy": "O 97%"}, {"frequency_cm-1": 567, "symmetry": "B3u (∥ a)", "relative_intensity": 23, "raman_active": false, "kinetic_energy": "O 89%", "motion": "stretches Sb–O"}, {"frequency_cm-1": 568, "symmetry": "B3g", "relative_intensity": null, "raman_active": true, "kinetic_energy": "O 89%", "motion": "stretches Sb–O"}, {"frequency_cm-1": 572, "symmetry": "B2g", "relative_intensity": null, "raman_active": true, "kinetic_energy": "O 99%"}, {"frequency_cm-1": 576, "symmetry": "B2u (∥ b)", "relative_intensity": 0, "raman_active": false, "kinetic_energy": "O 97%"}, {"frequency_cm-1": 631, "symmetry": "B2u (∥ b)", "relative_intensity": 78, "raman_active": false, "kinetic_energy": "O 90%", "motion": "stretches Sb–O"}, {"frequency_cm-1": 677, "symmetry": "Ag", "relative_intensity": null, "raman_active": true, "kinetic_energy": "O 97%", "motion": "stretches Sb–O"}, {"frequency_cm-1": 678, "symmetry": "Au", "relative_intensity": null, "raman_active": false, "kinetic_energy": "O 97%", "motion": "stretches Sb–O"}, {"frequency_cm-1": 694, "symmetry": "B3u (∥ a)", "relative_intensity": 44, "raman_active": false, "kinetic_energy": "O 96%", "motion": "stretches Sb–O"}, {"frequency_cm-1": 697, "symmetry": "B3g", "relative_intensity": null, "raman_active": true, "kinetic_energy": "O 96%", "motion": "stretches Sb–O"}, {"frequency_cm-1": 701, "symmetry": "Ag", "relative_intensity": null, "raman_active": true, "kinetic_energy": "O 94%", "motion": "stretches Sb–O"}, {"frequency_cm-1": 702, "symmetry": "Au", "relative_intensity": null, "raman_active": false, "kinetic_energy": "O 94%", "motion": "stretches Sb–O"}, {"frequency_cm-1": 708, "symmetry": "B2g", "relative_intensity": null, "raman_active": true, "kinetic_energy": "O 90%", "motion": "stretches Sb–O"}, {"frequency_cm-1": 708, "symmetry": "B1u (∥ c)", "relative_intensity": 7, "raman_active": false, "kinetic_energy": "O 94%", "motion": "stretches Sb–O"}, {"frequency_cm-1": 711, "symmetry": "B1g", "relative_intensity": null, "raman_active": true, "kinetic_energy": "O 95%", "motion": "stretches Sb–O"}, {"frequency_cm-1": 760, "symmetry": "B2u (∥ b)", "relative_intensity": 10, "raman_active": false, "kinetic_energy": "O 99%", "motion": "stretches Sb–O"}, {"frequency_cm-1": 771, "symmetry": "B3u (∥ a)", "relative_intensity": 100, "raman_active": false, "kinetic_energy": "O 68%, V 32%", "motion": "stretches V–O antisymmetrically"}, {"frequency_cm-1": 772, "symmetry": "B1u (∥ c)", "relative_intensity": 45, "raman_active": false, "kinetic_energy": "O 67%, V 32%", "motion": "stretches V–O antisymmetrically"}, {"frequency_cm-1": 775, "symmetry": "B2g", "relative_intensity": null, "raman_active": true, "kinetic_energy": "O 96%", "motion": "stretches Sb–O"}, {"frequency_cm-1": 776, "symmetry": "B1g", "relative_intensity": null, "raman_active": true, "kinetic_energy": "O 69%, V 30%", "motion": "stretches V–O antisymmetrically"}, {"frequency_cm-1": 777, "symmetry": "B3g", "relative_intensity": null, "raman_active": true, "kinetic_energy": "O 69%, V 31%", "motion": "stretches V–O antisymmetrically"}, {"frequency_cm-1": 816, "symmetry": "B2u (∥ b)", "relative_intensity": 12, "raman_active": false, "kinetic_energy": "O 85%", "motion": "stretches V–O"}, {"frequency_cm-1": 837, "symmetry": "Au", "relative_intensity": null, "raman_active": false, "kinetic_energy": "O 80%, V 20%", "motion": "stretches V–O"}, {"frequency_cm-1": 845, "symmetry": "B2g", "relative_intensity": null, "raman_active": true, "kinetic_energy": "O 80%, V 20%", "motion": "stretches V–O"}, {"frequency_cm-1": 846, "symmetry": "Ag", "relative_intensity": null, "raman_active": true, "kinetic_energy": "O 80%, V 20%", "motion": "stretches V–O"}]}, "structure": {"cell": {"a": 4.658, "b": 17.191, "c": 4.96}, "sites": [["Mn", "4c", 0, 0.0583, 0.25], ["V", "4c", 0, 0.3983, 0.25], ["Sb", "4c", 0, 0.7184, 0.25], ["O", "8d", 0.204, 0.3673, 0.5573], ["O", "8d", 0.2453, 0.2947, 0.0752], ["O", "8d", 0.2485, 0.4571, 0.1111]], "relaxed_in": "r²SCAN+U (U = 1.7 eV on Mn and 1 eV on V)", "starting_structure": "a measured one from the Crystallography Open Database"}, "ground_state": {"method": "r²SCAN+U", "program": "dft", "energy_above_hull_meV_per_atom": 0, "magnetic_order": "ferromagnetic", "kind_of_order_is_decided_in_this_method": false}, "notes_on_the_results": {"notes": ["The Born charges, as means over directions and each element's atoms, are 2.66 for Mn, 4.74 for V, 5.22 for Sb and −2.10 for O. A line's dipole needn't follow from the mean Born charges, since their principal values run from −3.68 to −0.85 for O.", "The remaining notes are on the crystal's structure and ground state.", "The magnetic order is undecided, since the lowest states are too close to rank with confidence."]}, "run_times": {"this_property": ["r²SCAN+U finite-difference Γ-point phonons with their ground state (36 atoms, 60 k-points, spin-polarised): 15 min on 16 vCPUs (AMD EPYC).", "r²SCAN+U single point with Berry-phase polarisation, 24 runs (36 atoms, 192 k-points, spin-polarised): 5.4 to 13 min each on 32 vCPUs, summing to 3.5 h.", "r²SCAN+U single point with Berry-phase polarisation, 4 runs (36 atoms, 192 k-points, spin-polarised): 78 to 81 s each on one H100 GPU, summing to 5.3 min.", "HSE06 single point (36 atoms, 24 k-points, spin-polarised): 1.8 min on 16 vCPUs (AMD EPYC).", "HSE06 DFPT permittivity and Born charges with their ground state (36 atoms, 24 k-points, spin-polarised): 72 min on 32 vCPUs (AMD EPYC).", "Together these used 156 vCPU-hours and 5.3 min of an H100."]}}